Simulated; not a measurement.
{"film": "Cu", "face": "Cu(111)", "precursor": "Cu(dmap)2", "co_reactants": ["Zn(C2H5)2"], "abbreviations": {"Hdmap": "1-dimethylamino-2-propanol, C5H13NO", "dmap": "1-dimethylamino-2-propoxide, C5H12NO"}, "about": "A calculated cycle of thermal atomic layer deposition (ALD), in growth on one face of the film itself, so it says nothing of nucleation on another material. Its values are calculated, and use a measurement only where they say so. The precursor and the process may never have been tried, and volatility wasn't calculated. * marks an adsorbed species, (g) a gas and (s) a solid. Formulas show which atoms are joined, and no multiple bonds.", "caveat": "In rev-vdW-DF2's tests of this slab with Cl, CO and an adatom, a finer k-mesh than the energies' moved an energy of adsorption by up to 0.02 eV (1.4%), a wider cell (where the site was the same) by 0.03 eV (2.2%), and more held layers by 0.04 eV (3.0%), where the percentages are of those energies' mean size.", "series": ["Thermal ALD on Cu(111) with Zn(C2H5)2, in which the metal's precursor changes", "Thermal ALD on Cu(111) from Cu(dmap)2, in which the co-reactant changes", "Thermal ALD from Cu(dmap)2 and Zn(C2H5)2, in which the film or its face changes"], "conditions": "Cu(dmap)2 at 10 Pa for 2 s, then Zn(C2H5)2 at 100 Pa for 10 s, each followed by 5 s in vacuum.", "method": {"slab": "The slab was cut from the crystal at rev-vdW-DF2's lattice (a = 3.608 Å), and is 6.2 Å thick, with its lowest 50% of atoms held.", "dft": "Plane-wave PAW DFT in our DFT code. Each adsorbed fragment and each step was calculated alone on a slab about 11 to 14 Å wide. Learned potentials proposed poses and paths, and rev-vdW-DF2 gave the structures and the adsorbates' harmonic vibrations. r²SCAN+rVV10, optB88-vdW and RPBE are single points on those. optB88-vdW is close kin to rev-vdW-DF2, so their agreement shows little. RPBE has no dispersion, and can leave a molecule unbound on those structures, which acts as a false barrier to its landing, so its kinetics means little for bulky precursors.", "network": "The steps were listed by rule: the loss of each ligand, the scissions of small fragments, chosen transfers of H and of ligands, and the ways to volatile products. A step outside that list may be faster. A metal complex or silane that any of our cycles doses is taken only in the pose in which it lands, even where a step makes it on the face. Some have a form that is lower by 0.2 to about 2 eV, so such a step can be far too slow. A larger ligand breaks down only by the one or two routes that a rough search with the learned potential PET-MAD found easiest, and takes H in one order. That choice matters: for one Ru precursor, adding other cycles' carbon fragments cut the growth 7 to 600 times, and the precursor's own deposition thousands of times. The co-reactant by itself runs on all this cycle's steps, which depend on the precursor's ligands, so its own deposit, and whether growth counts as self-limited, can differ greatly between cycles on one face.", "rates": "Harmonic transition-state theory, on the adsorbates' own modes less a saddle's lowest, with those under 50 cm⁻¹ raised to that, and ideal gases with their full entropy. There's no tunnelling, and equivalent paths count once. Diffusion and a molecule's landing in its adsorbed state are assumed to have no barrier. An atom joins or leaves a solid, with no barrier, as a bare adatom. On a flat face a lone one usually lies well above the solid, so the last ligand may leave more easily at a real step or island. A metal atom can also do so with one of the face's O, as at a kink, and in a further run with one halogen. Either can give etching, which may or may not be real. Where DFT's layers of a compound film's own elements, or of Al or Zn, gather into islands, atoms also pass straight between those and the solids, which can speed etching as well as growth, though a step's values are a lone adatom's. Other atoms first have to leave theirs.", "simulation": "Our own mean-field rate equations, with 15 sites a nm² and nothing fitted to measurements, ran from the clean face for up to 100 cycles. Residues can go on building up for thousands, so even a growth that isn't marked as still changing may later fall, or stop. By-products never return, one with a metal, Si or B but no C or H leaves no faster than its vapour pressure in that functional allows (where it isn't also a reactant, and the calculated solids and 100 Pa of O2 can make it up; RPBE's is often many powers of ten above the others', and can give false etching), and the face keeps its structure. In a cycle, residues stay on top and block the face, and a solid that their chemical potentials favour is only noted. The precursor was also run by itself, on the steps that all its cycles on this face share, and once more with its metal's carbides, nitrides, oxides and phosphides free to grow and one atomic layer of the film within reach. Any carbon of its own can also become graphite, with no barrier, in a third such run, and in no other. In those three its own O, and its N except on a nitride, are crowded as its other fragments are. No other solid has a surface of its own, so the model can miss the growth of an oxide that ends a real window. The cycles ended sooner only where they repeated exactly, or were very slow to integrate. Any others are marked as still changing if their deposit varied by over 5% plus 0.005 atoms a nm² in the last 30, unless they swing. A swing's mean can depend on the time steps. Bare foreign adatoms that are under 1e-20 a site name no solid, unless the face also holds islands of them, or bare carbon chains.", "crowding": "A fragment's binding weakens as in DFT's layers of it, or of one with the same two or more atoms other than H, and steeply beyond the densest, which a small cell can make too sharp for a large ligand. Any other, and NH3, is raised by the layer's spreading pressure times its van der Waals footprint, and if it's volatile by at most its binding. Any attraction in DFT's layers is left out, unless single atoms gather into islands. A gas with a calculated vapour pressure counts as volatile above 1e-4 Pa, a sharp switch that can itself start or stop the growth. Only this cycle's own layers lend their curves, so another cycle on this face may crowd the same fragment differently. A molecule that may lie on top of the layer takes almost no room, so one that evaporates slowly can pile up past a layer. A metal complex's saddle is raised as its reactants are, and any other by the mean of its two sides. There are no hydrogen bonds between unlike species, so NH3 and H2O are hindered too much. In 5678 of our rev-vdW-DF2 calculations of a fragment or a saddle in a layer of another, made after this rule was chosen, the mean rise was 0.52 eV, and 0.80 eV by this rule, whose mean error was 0.50 eV (77% of the rises' mean size). 40% of those layers were of O, CO, Cl or F, and 75% on pure metals. A full layer can jam, since a step's products need their whole size in it, which can give a false lack of growth. Growth can be very sensitive to those sizes: making one residue 7% smaller cut one cycle's a hundredfold, and giving fragments that differ only in H their own sizes, in place of one, moved some onsets by over 200 K, in several functionals alike. The model also assumes that H crowds only H, that bare metal atoms crowd only each other, that a co-reactant's own O, N, halogen, Si, B, Al or Zn species crowd only each other (but for O beside a halide or oxide precursor), and that all the rest crowd each other. In DFT's layers those groups do crowd each other. The assumption stands in for a real layer's defects and for reactions on top of it, so the groups' amounts can add up to more than a real face holds. One further run has a single group. Where a layer was calculated in two cells, and its lone fragment binds more strongly in the wider one than in the narrower, that gain is left out, as is any smaller repulsion."}, "checks_against_measurements": ["This model missed our pass mark against published processes (70% of each outcome right, and temperatures within 50 K, better than guessing their median and 75% in order). So did an earlier version, whose cases guided its changes. It ran at its own doses, on flat faces, and is fitted to no case, but wasn't built blind to any. Growth counted, self-limited or not, at any temperature that the paper tried, unless one foreign solid stayed favoured. The figures are rev-vdW-DF2's. Its new cases are too few for a pass. Of 6 processes that grew the metal, it grew it in 3, but all of those are just old cases with one more dose. In 6 that grew an oxide or a nitride, it grew no metal, but nothing else either. For 7 precursors, its temperatures of decomposition were a mean 219 K from the published ones (42% of the absolute temperature; +162 K with its sign), or 120 K (23%; +40 K) if their carbon can become graphite, against 85 K for guessing their median. Many of the published ones are only upper bounds, and one is disputed. On the old cases, which are no test of the changes, it grew the metal in 19 of the 24 that did (RPBE in 4, and rev-vdW-DF2 in 2 if every adsorbate crowds every other), and wrongly in 3 of the 11 that didn't. It was off by 78 K (16%; +58 K) in 18 lowest reported temperatures of growth, against 47 K for guessing, and by 267 K (50%; +255 K) in 8 of decomposition, or 126 K (24%; +37 K) with graphite, against 86 K. Temperatures outside 50 to 650 °C count as those ends, and without graphite 9 of the 15 precursors didn't decompose below 650 °C. Most of the processes that grew the metal burn the ligands of Ru, Rh or Ir, and none confirms the model's growth from a chloride, or of a silicide or an aluminide.", "The model also missed our pass mark on published processes for Co, Cu, Ni, Pt, W and four nitrides, with no silicide or aluminide among them. They were listed beforehand, but the model was then changed after runs on closely related cycles, and a few weren't calculated. In rev-vdW-DF2 it grew the metal in 13 of 15 that did (7 if every adsorbate crowds every other, and 4 in RPBE), though two of those were only a Cu precursor's own decomposition. The count stayed at 13 until more of nitrogen's steps were added, which made it 14, but that came after these results had been seen, so the gain is no test. It grew the metal in just 2 of 12 more that had been set aside as poorer tests. It grew a conducting nitride in 2 of 10 that did, and only from 450 °C. Of 28 that gave an oxide, another nitride or nothing, it wrongly grew the conductor in 11 (4 with that crowding), and nothing in 14. With O₂ or O₃ as the only co-reactant, all 12 processes of Co, Cu, Ni and W really gave oxides, but it gave the metal in 7. It was off by a mean 122 K (23% of the absolute temperature; +89 K with its sign) in 11 lowest reported temperatures of growth, most of all on the nitrides, against 79 K for guessing their median. In 11 temperatures of decomposition, many only bounds and none on Cu or Ni, it was off by 264 K (51%; +264 K), or 135 K (26%; +84 K) with graphite, against 66 K. Those figures count as 650 °C the 2 that didn't grow below that, and the 7 that didn't decompose (1 with graphite).", "Against the tabulated enthalpies of 26 whole reactions of 12 precursors (halides, carbonyls and RuO₄), for each molecule of precursor, the mean absolute error was 1.57 eV (47% of the mean size) in rev-vdW-DF2, 1.59 (47%) in r²SCAN+rVV10, 1.94 (57%) in optB88-vdW and 1.76 (52%) in RPBE. Every one was too far uphill in every method, so the methods' spread doesn't show this error. VASP repeated three of them in all but RPBE, and was a further 0.05 to 0.36 eV uphill (2% to 13% of the error). In rev-vdW-DF2, 93 differences between them of over 0.3 eV (5.1 on average) were 15% off, and 95% had the right sign. So rev-vdW-DF2 missed our pass mark (0.5 eV and 15%). For 3 that burn two precursors' ligands, the mean absolute error was 5.53 eV (8.9% of the mean size) in rev-vdW-DF2, 4.46 (7.1%) in r²SCAN+rVV10, 5.67 (9.1%) in optB88-vdW and 4.88 (7.8%) in RPBE. So rev-vdW-DF2 missed our pass mark (the same).", "Against 15 barriers of small molecules on Ru, Rh, Ir and NiAl, derived from measurements (three are those of functionals that match molecular beams, one of them RPBE), the mean absolute error was 0.41 eV (46% of the mean size) in rev-vdW-DF2, 0.50 (55%) in r²SCAN+rVV10, 0.35 (39%) in optB88-vdW and 0.16 (18%) in RPBE. On average rev-vdW-DF2 put the 7 from the gas 0.56 eV (77%) too low, the 5 splittings on the surface 0.29 eV (31%) too low and the 3 recombinations 0.28 eV (22%) too high. In rev-vdW-DF2, 29 differences between them of over 0.2 eV (0.87 on average) were 58% off, and 86% had the right sign. So rev-vdW-DF2 missed our pass mark (0.2 eV and 25%, with differences under 50% off and 85% right in sign). RPBE met it. Trends between faces are barely tested. No measured case had a halogen, a precursor or a large ligand, or was on Mo or a silicide.", "Against 9 binding energies of H, O and small molecules on Ru, Rh and Ir, derived from measurements, the mean absolute error was 0.33 eV (29% of the mean size) in rev-vdW-DF2, 0.49 (43%) in r²SCAN+rVV10, 0.33 (29%) in optB88-vdW and 0.29 (25%) in RPBE. In rev-vdW-DF2, all of them were too strong. RPBE's error is mostly that of NH₃ and two alkanes, which it binds too weakly or not at all. In rev-vdW-DF2, 7 differences between them of over 0.2 eV (0.61 on average) were 25% off, and 100% had the right sign. So rev-vdW-DF2 missed our pass mark (0.2 eV and 25%, with differences under 50% off and 85% right in sign). Trends between faces are barely tested. No measured case had a halogen, a precursor or a large ligand, or was on Mo or a compound."], "this_network": {"fragments": 91, "steps": {"with a saddle": 140, "with no saddle on their lowest proposed path": 1, "with an estimated top": 1, "dropped, since a fragment of theirs falls apart by itself": 1}, "layers": 19}, "how_steps_are_given": "Each functional's list is the reaction energy and the barrier (electronic, in eV), and log10 of the rate constant per second at 200, 300 and 400 °C. All are for the bare face, and count from reactants that lie apart, so crowding changes them. A rate is the constant times each reactant's coverage, and a landing's is for one site at its dose's pressure. The bonds and the prefactor are rev-vdW-DF2's, and the prefactor goes with the electronic barrier at 300 °C. The lists of fastest steps rank only scissions, chosen transfers and desorption, and not additions or most other reverse steps, which may be faster.", "cycle": {"simulation": "rev-vdW-DF2's at 50 °C", "outcome": "unlimited growth", "its last cycle's balance for each Cu atom, to two figures, without traces but with side reactions, which an endless supply of gas can make huge": "Cu(dmap)2(g) → Cu(s) + 0.32 Hdmap(g) + 1.7 CH3N(CH3)CH2C(CH3)O(g) + 0.68 H2(g)", "route": "One closed route along that cycle's net flows, for one unit of Cu. Others run beside it, so its net reaction needn't be the balance. On balance this route takes up no Zn(C2H5)2.", "net": {"reaction": "Cu(dmap)2(g) → Cu(s) + 2 CH3N(CH3)CH2C(CH3)O(g) + H2(g)", "electronic energy, and free energy at 200, 300 and 400 °C with each gas at 1 bar, in eV": {"rev-vdW-DF2": [0.31, -1.78, -2.15, -2.52], "r²SCAN+rVV10": [0.69, -1.4, -1.77, -2.14], "optB88-vdW": [0.39, -1.7, -2.07, -2.44], "RPBE": [-0.35, -2.44, -2.81, -3.18]}, "agreement": "The functionals agree on the sign at 300 °C, where they differ by up to 1.04 eV, or 47% of its mean size.", "by_other_methods": {"about": "Enthalpy at 298 K, partly from measurement. The gases and the solid's free atoms are in each method, in Gaussians, with rev-vdW-DF2's vibrations. The atoms condense by their elements' measured enthalpies of sublimation (CRC Handbook, 2000), and a compound forms from its elements in rev-vdW-DF2. It has no spin–orbit coupling, whose lowering of a heavy atom would put deposition further downhill. No rate or simulation uses it. Against the tabulated enthalpies of 12 reductions of gaseous halides and oxides by H₂, the mean absolute error was 0.46 eV (20% of the mean size) in ωB97M-V, 0.55 (23%) in ωB97M(2) and 0.35 (15%) in CCSD(T). So ωB97M-V missed our pass mark (0.5 eV and 15%). On the 26 reactions by which the slabs' methods were checked, the mean absolute error was 0.72 eV (21% of the mean size) in ωB97M-V, 0.85 (25%) in ωB97M(2) and 0.32 (9.4%) in CCSD(T). On the 3 that burn ligands, the mean absolute error was 1.68 eV (2.7% of the mean size) in ωB97M-V, 1.68 (2.7%) in ωB97M(2) and 0.32 (2.1%) in CCSD(T) (on the 1 that gave a value). No scored case had Rh or Ir.", "enthalpy_at_25_°C_eV": {"ωB97M-V": 0.3, "ωB97M(2)": 0.35}}}, "doses": [{"dose": "Cu(dmap)2", "sum": "Cu(dmap)2(g) → Cu(s) + 2 CH3N(CH3)CH2C(CH3)O(g) + H2(g)", "steps": [{"step": "Cu(dmap)2(g) → Cu(dmap)2*", "rev-vdW-DF2": [-2.25, 0.0, 3.7, 3.7, 3.6], "r²SCAN+rVV10": [-2.65, 0.0, 3.7, 3.7, 3.6], "optB88-vdW": [-2.51, 0.0, 3.7, 3.7, 3.6], "RPBE": [0.02, 0.02, -2.1, -1.9, -1.8]}, {"step": "Cu(dmap)2* → Cu(CH3N(CH3)CH2C(CH3)O)(dmap)* + H*", "times": "2", "rev-vdW-DF2": [0.14, 0.81, 6.4, 7.6, 8.5], "r²SCAN+rVV10": [0.08, 0.78, 6.6, 7.8, 8.7], "optB88-vdW": [0.21, 0.86, 5.8, 7.1, 8.1], "RPBE": [-0.06, 0.95, 4.8, 6.4, 7.4], "bonds_at_the_saddle": "C–H 1.72 Å", "log10_prefactor": 14.7}, {"step": "Cu(CH3N(CH3)CH2C(CH3)O)(dmap)* → Cu(dmap)* + CH3N(CH3)CH2C(CH3)O*", "times": "2", "note": "Its lowest proposed path had no saddle. Any further barrier is the height of a pose on that path over the lowest one.", "rev-vdW-DF2": [0.1, 0.14, 11.6, 11.9, 12.1], "r²SCAN+rVV10": [0.0, 0.1, 12.1, 12.5, 12.7], "optB88-vdW": [0.13, 0.13, 11.3, 11.6, 11.9], "RPBE": [0.32, 0.37, 9.3, 10.0, 10.5], "log10_prefactor": 13.2}, {"step": "Cu(dmap)* → Cu* + dmap*", "rev-vdW-DF2": [0.28, 0.6, 7.0, 8.0, 8.8], "r²SCAN+rVV10": [0.29, 0.63, 6.6, 7.7, 8.5], "optB88-vdW": [0.26, 0.57, 7.2, 8.2, 8.9], "RPBE": [0.52, 0.63, 6.7, 7.8, 8.5], "bonds_at_the_saddle": "Cu–N 3.01 Å", "log10_prefactor": 13.3}, {"step": "Cu(dmap)* + dmap* → Cu(dmap)2*", "rev-vdW-DF2": [0.47, 0.73, 5.4, 6.7, 7.6], "r²SCAN+rVV10": [0.74, 0.88, 3.7, 5.3, 6.5], "optB88-vdW": [0.4, 0.66, 6.1, 7.3, 8.1], "RPBE": [0.17, 0.76, 5.1, 6.4, 7.4], "bonds_at_the_saddle": "Cu–O 2.57 Å", "log10_prefactor": 13.1}, {"step": "CH3N(CH3)CH2C(CH3)O* → CH3N(CH3)CH2C(CH3)O(g)", "times": "2", "rev-vdW-DF2": [0.86, 0.86, 9.5, 10.9, 11.9], "r²SCAN+rVV10": [1.2, 1.2, 5.9, 8.0, 9.4], "optB88-vdW": [1.0, 1.0, 8.0, 9.7, 10.9], "RPBE": [-0.52, 0.0, 13.0, 13.1, 13.1], "log10_prefactor": 18.5}, {"step": "2 H* → H2*", "rev-vdW-DF2": [0.37, 0.91, 4.5, 6.2, 7.4], "r²SCAN+rVV10": [0.67, 1.01, 3.6, 5.4, 6.7], "optB88-vdW": [0.27, 0.94, 4.3, 6.0, 7.2], "RPBE": [0.19, 0.94, 4.3, 6.0, 7.2], "bonds_at_the_saddle": "H–H 1.00 Å", "log10_prefactor": 14.2}, {"step": "H2* → H2(g)", "rev-vdW-DF2": [0.04, 0.04, 11.2, 11.1, 11.0], "r²SCAN+rVV10": [0.05, 0.05, 11.1, 11.1, 11.0], "optB88-vdW": [0.05, 0.05, 11.1, 11.0, 11.0], "RPBE": [-0.02, 0.0, 11.9, 11.6, 11.5], "log10_prefactor": 11.4}, {"step": "Cu* → Cu(s)", "reaction_energy_eV": {"rev-vdW-DF2": -0.81, "r²SCAN+rVV10": -0.97, "optB88-vdW": -0.76, "RPBE": -0.7}}]}]}, "competing_reactions": {"fastest_steps_of_each_reactant_and_ligand": {"Cu(dmap)2*": [{"step": "Cu(dmap)2* → Cu(dmap)* + dmap*", "rev-vdW-DF2": [-0.47, 0.26, 9.4, 9.9, 10.2], "r²SCAN+rVV10": [-0.74, 0.14, 10.6, 10.9, 11.1], "optB88-vdW": [-0.4, 0.27, 9.3, 9.8, 10.2], "RPBE": [-0.17, 0.59, 5.8, 6.9, 7.7], "bonds_at_the_saddle": "Cu–O 2.57 Å", "log10_prefactor": 12.1}, {"step": "Cu(dmap)2* → Cu(CH3N(CH3)CH2C(CH3)O)(dmap)* + H*", "values": "as above"}, {"step": "Cu(dmap)2* + H* → Cu(dmap)* + Hdmap*", "note": "Its top is the highest of several saddles.", "rev-vdW-DF2": [-0.18, 0.75, 6.0, 7.3, 8.2], "r²SCAN+rVV10": [-0.1, 0.9, 4.3, 5.9, 7.1], "optB88-vdW": [-0.13, 0.77, 5.6, 7.0, 8.0], "RPBE": [-0.28, 0.86, 4.8, 6.3, 7.4], "bonds_at_the_saddle": "Cu–O 1.95 Å, O–H 1.49 Å", "log10_prefactor": 13.8}, {"step": "Cu(dmap)2* → Cu(dmap)2(g)", "rev-vdW-DF2": [2.25, 2.25, -5.4, -1.3, 1.5], "r²SCAN+rVV10": [2.65, 2.65, -9.7, -4.8, -1.5], "optB88-vdW": [2.51, 2.51, -8.2, -3.6, -0.4], "RPBE": [-0.02, 0.0, 13.0, 13.1, 13.1], "log10_prefactor": 18.4}], "dmap*": [{"step": "dmap* → CH3N(CH3)CH2C(CH3)O* + H*", "rev-vdW-DF2": [0.72, 1.18, 2.8, 4.7, 6.1], "r²SCAN+rVV10": [0.82, 1.28, 1.8, 3.8, 5.3], "optB88-vdW": [0.74, 1.22, 2.4, 4.4, 5.8], "RPBE": [0.42, 1.1, 3.7, 5.4, 6.7], "bonds_at_the_saddle": "C–H 1.68 Å", "log10_prefactor": 15.1}], "C2H5*": [{"step": "C2H5* → C2H4* + H*", "rev-vdW-DF2": [0.1, 0.73, 6.2, 7.4, 8.2], "r²SCAN+rVV10": [0.03, 0.69, 6.7, 7.8, 8.5], "optB88-vdW": [0.12, 0.81, 5.4, 6.7, 7.6], "RPBE": [0.2, 0.87, 4.8, 6.2, 7.2], "bonds_at_the_saddle": "C–H 1.56 Å", "log10_prefactor": 13.8}, {"step": "C2H5* → CH3CH* + H*", "rev-vdW-DF2": [0.64, 1.13, 2.2, 4.0, 5.3], "r²SCAN+rVV10": [0.53, 1.09, 2.6, 4.4, 5.6], "optB88-vdW": [0.72, 1.21, 1.3, 3.3, 4.7], "RPBE": [0.73, 1.24, 1.0, 3.0, 4.5], "bonds_at_the_saddle": "C–H 1.83 Å", "log10_prefactor": 14.0}, {"step": "C2H5* → CH2* + CH3*", "rev-vdW-DF2": [1.02, 1.55, -2.9, -0.1, 1.8], "r²SCAN+rVV10": [0.8, 1.52, -2.6, 0.1, 2.0], "optB88-vdW": [1.1, 1.58, -3.2, -0.4, 1.6], "RPBE": [1.22, 1.67, -4.2, -1.2, 0.9], "bonds_at_the_saddle": "C–C 2.34 Å", "log10_prefactor": 13.5}]}, "the_precursor_alone": {"about": "One dose and purge of the precursor on the clean face at 400 °C, in rev-vdW-DF2's simulation.", "gases_given_off_less_taken_up_per_nm2": {"CH3N(CH3)CH2C(CH3)O(g)": 250000, "Cu(dmap)2(g)": -120000, "H2(g)": 120000, "Hdmap(g)": 360}, "left_on_each_nm2": {}, "one_of_its_routes": "Cu(dmap)2(g) → Cu(s) + 2 CH3N(CH3)CH2C(CH3)O(g) + H2(g)", "steps": [{"step": "Cu(dmap)2(g) → Cu(dmap)2*", "values": "as above"}, {"step": "Cu(dmap)2* → Cu(dmap)* + dmap*", "values": "as above"}, {"step": "Cu(dmap)* → Cu* + dmap*", "values": "as above"}, {"step": "dmap* → CH3N(CH3)CH2C(CH3)O* + H*", "times": "2", "values": "as above"}, {"step": "CH3N(CH3)CH2C(CH3)O* → CH3N(CH3)CH2C(CH3)O(g)", "times": "2", "values": "as above"}, {"step": "2 H* → H2*", "values": "as above"}, {"step": "H2* → H2(g)", "values": "as above"}, {"step": "Cu* → Cu(s)", "values": "as above"}]}, "by_thermodynamics": {"about": "Each reactant's most favourable overall reaction by itself or with the film, whatever its rate, among the calculated solids and this network's gases, by rev-vdW-DF2's free energy at 300 °C.", "Cu(dmap)2": {"reaction": "Cu(dmap)2(g) → Cu(s) + 3 C(s) + CO2(g) + N2(g) + 6 CH4(g)", "electronic energy, and free energy at 200, 300 and 400 °C with each gas at 1 bar, in eV": {"rev-vdW-DF2": [-3.91, -9.41, -10.43, -11.43], "r²SCAN+rVV10": [-3.74, -9.24, -10.25, -11.26], "optB88-vdW": [-3.98, -9.49, -10.5, -11.51], "RPBE": [-5.63, -11.13, -12.14, -13.15]}, "agreement": "The functionals agree on the sign at 300 °C, where they differ by up to 1.89 eV, or 17% of its mean size."}, "Zn(C2H5)2": {"reaction": "Cu(s) + Zn(C2H5)2(g) → CuZn(s) + 3/2 C(s) + 5/2 CH4(g)", "electronic energy, and free energy at 200, 300 and 400 °C with each gas at 1 bar, in eV": {"rev-vdW-DF2": [-2.45, -3.23, -3.38, -3.52], "r²SCAN+rVV10": [-2.71, -3.5, -3.64, -3.78], "optB88-vdW": [-2.42, -3.21, -3.36, -3.49], "RPBE": [-2.02, -2.81, -2.95, -3.09]}, "agreement": "The functionals agree on the sign at 300 °C, where they differ by up to 0.69 eV, or 21% of its mean size."}}, "decomposition_in_the_gas": {"method": "Single points in Gaussian bases in our DFT code, on PBE0-D3(BJ) structures, for the single steps that a search with the learned potential OrbMol-v2 found likeliest. Saddles have transition-state theory's rates, and bonds that break without one a ceiling, from rejoining at every collision. The rates are for 10 Pa of the vapour in 100 Pa of N2, and are forward ones alone, so less is lost where the products rejoin. Surfaces, chains and routes of several steps aren't counted, and can be far faster. Against 5 measured rates of silanes' and aluminium alkyls' eliminations at high pressure, the rates were off by a mean factor of 18.1 in ωB97M-V, 19.8 in PBE0-D3(BJ) and 86.0 in r²SCAN-D4. As free-energy barriers, in ωB97M-V, 8 differences between them of over 0.2 eV (0.68 on average) were 29% off, and 100% had the right sign. So ωB97M-V missed our pass mark (tenfold, with differences under 50% off and 85% right in sign). No transition metal's rate was checked, nor the slowing at low pressure. These rates aren't in the simulation.", "Cu(dmap)2": {"fastest_at_400_°C": "Cu(dmap)2 → CuH(dmap) + CH3N(CH3)CH2C(CH3)O", "log10 of the calculated channels' forward rate per second at 200, 300 and 400 °C": {"ωB97M-V": [-3.4, -0.4, 1.7], "PBE0-D3(BJ)": [-2.5, 0.4, 2.4], "r²SCAN-D4": [-1.3, 1.3, 3.2], "ωB97M(2)": [-3.2, -0.2, 1.9]}}, "Zn(C2H5)2": {"fastest_at_400_°C": "Zn(C2H5)2 → Zn(C2H5) + C2H5", "doubts": ["The total lacks Zn(C2H5)2 → Zn(CH3CH) + C2H6, which has no rate but may be faster."], "log10 of a ceiling on the calculated channels' forward rate per second at 200, 300 and 400 °C": {"ωB97M-V": [-8.5, -4.7, -1.7], "PBE0-D3(BJ)": [-8.0, -4.0, -0.7], "r²SCAN-D4": [-6.4, -2.9, 0.0], "ωB97M(2)": [-8.7, -5.0, -2.1], "CCSD(T)": [-8.4, -4.7, -2.1]}}}}, "simulated_growth": {"about": "Simulated every 25 °C. Growth is the metal's atoms a nm² in the last cycle, and counts from 0.15. It's unlimited, as in chemical vapour deposition, if it's over 30 or if a dose of the precursor by itself still deposits over a quarter as much after 200 to 1,900 s of it, on the shared steps, which lack any traps or routes that this cycle's add. That deposit may then still be changing, by tenfold or more. What one reactant deposits otherwise is named at about that share, and etching is a net loss of the metal. Such rates assume an endless supply of gas. Self-limited growth needn't be saturated, since the cycle may clear the residues that stop a reactant by itself. A window is where growth is self-limited, the metal's share of the deposit is within 9 at.% of the film's, the precursor doesn't go on depositing with its residues, and no foreign solid is named. One is named only if it's favoured at the end of every dose (in unlimited growth, of the precursor's), among the elements and the incomplete set of compounds, nearly all binary, that were calculated. The face also has to hold over one atom a nm² of each of its foreign elements, even if only in whole ligands, so a solid may be favoured within a window too. Of several, the one that gains most for each of its atoms is named, though another may be more stable. All four functionals put every checked deposition from a halide, a carbonyl or RuO4 too far uphill, by about half of its enthalpy's mean size, so a lack of growth, or etching, may be false even where they agree.", "doubt": "Published ALD with this precursor runs at 80 to 175 °C, so any deposition by itself there, and the unlimited growth that follows from it, are probably false. As the precursor lands, a ligand already lets go of much of its hold on the metal, so its binding includes that, and its first barriers aren't those of the whole molecule. Whether a search finds such a form is partly chance, and can make similar precursors' binding differ by over 2 eV. The precursor's carbon has no sink in the model's main runs, so any that stays shuts the face, and limits the growth by assumption. A lack of deposition by the precursor alone, or a window's upper end, is therefore no sign that it's stable. In the other limit, if its carbon can also become graphite with no barrier, which may be too easy, the precursor alone first goes on depositing at 50 °C in rev-vdW-DF2. Only bare C atoms and chains become graphite, so any other fragments can jam the face, and delay that by over 100 K. Zn leaves as fast as its vapour pressure in the model allows at 75 to 100 °C in rev-vdW-DF2; 200 to 650 °C in r²SCAN+rVV10. That rate is an upper bound, and the pressure can be several powers of ten off, so any etching, onset or end of growth there is unsure.", "rev-vdW-DF2": {"outcomes": {"50 to 650 °C": "unlimited growth"}, "°C": [100, 150, 200, 250, 300, 350, 400], "Cu in a cycle": [1000, 2500, 14000, 65000, 130000, 130000, 120000], "Cu from the precursor alone, with no sink for its carbon": [1000, 2500, 14000, 65000, 130000, 130000, 120000], "Cu from the precursor alone, if its residues can form solids, and its carbon graphite, with no barrier": [1000, 2500, 14000, 65000, 130000, 130000, 120000], "C left in broken ligands by its first dose": [0, 0, 0, 0, 0, 0, 0]}, "r²SCAN+rVV10": {"outcomes": {"50 to 75 °C": "unlimited growth, with solid Cu5Zn8 favoured", "100 to 300 °C": "unlimited growth, off the film's composition, with solid Cu5Zn8 favoured; the co-reactant by itself, from the clean face, goes on depositing its own metal", "325 to 350 °C": "unlimited growth, off the film's composition; the co-reactant by itself, from the clean face, goes on depositing its own metal", "375 to 625 °C": "unlimited growth, off the film's composition, with solid C favoured; the co-reactant by itself, from the clean face, goes on depositing its own metal", "650 °C": "unlimited growth"}, "°C": [100, 150, 200, 250, 300, 350, 400], "Cu in a cycle": [330, 760, 5500, 22000, 82000, 130000, 120000], "Zn in a cycle": [88, 2100, 25000, 190000, 1000000, 4200000, 9100000], "Cu from the precursor alone, with no sink for its carbon": [330, 760, 5400, 22000, 82000, 130000, 120000], "Cu from the precursor alone, if its residues can form solids, and its carbon graphite, with no barrier": [330, 760, 5400, 22000, 82000, 130000, 120000], "atoms from Zn(C2H5)2 alone, in one dose after a long exposure of the clean face": [90, 2100, 25000, 190000, 1000000, 4200000, 9100000], "C left in broken ligands by its first dose": [0, 0.13, 0.042, 0.024, 0.014, 0.0089, 0.43]}, "optB88-vdW": {"outcomes": {"50 to 650 °C": "unlimited growth"}, "°C": [100, 150, 200, 250, 300, 350, 400], "Cu in a cycle": [90, 920, 8300, 38000, 120000, 130000, 120000], "Cu from the precursor alone, with no sink for its carbon": [88, 910, 8300, 38000, 120000, 130000, 120000], "Cu from the precursor alone, if its residues can form solids, and its carbon graphite, with no barrier": [88, 910, 8300, 38000, 120000, 130000, 120000], "C left in broken ligands by its first dose": [0, 0, 0, 0, 0, 0, 0]}, "RPBE": {"outcomes": {"50 to 650 °C": "no growth of Cu"}, "°C": [100, 150, 200, 250, 300, 350, 400], "Cu in a cycle": [0, 0, 0, 0, 0, 0, 0], "Cu from the precursor alone, with no sink for its carbon": [0, 0, 0, 0, 0, 0, 0], "Cu from the precursor alone, if its residues can form solids, and its carbon graphite, with no barrier": [0, 0, 0, 0, 0, 0, 0], "C left in broken ligands by its first dose": [0, 0, 0, 0, 0, 0, 0], "at_400_°C_where_the_cycles_give_no_growth": {"left_on_each_nm2": {}, "most_limiting_step": "Cu(dmap)2* → Cu(dmap)* + dmap*, in the dose and purge of Cu(dmap)2. Its barrier on the bare face is 0.59 eV. Made ten times faster both ways, it raises the growth a few cycles later from 2.9e-06 to 2.1e-05, the most of 29 tried that pile up no residue. Over the last 20 of 200 more cycles the mean growth is 2.1e-05 with that haste, and 2.9e-06 without."}}, "rev-vdW-DF2, if every adsorbate crowds every other": {"50 to 75 °C": "unlimited growth", "100 to 125 °C": "no growth of Cu", "150 to 650 °C": "unlimited growth"}}, "one_simulated_cycle": {"about": "Cycle 24 of rev-vdW-DF2's simulation at 50 °C, on each nm². Only the largest amounts are given.", "doses": [{"dose": "Cu(dmap)2", "gases_given_off_less_taken_up": {"CH3N(CH3)CH2C(CH3)O(g)": 2600, "Cu(dmap)2(g)": -1600, "H2(g)": 1100, "Hdmap(g)": 490, "Zn(C2H5)(dmap)(g)": 0.92, "Zn(C2H5)2(g)": 0.89}, "left_after_its_purge": {"Zn*": 17, "Zn(dmap)*": 2.5, "dmap*": 2.0, "H*": 0.87}}, {"dose": "Zn(C2H5)2", "gases_given_off_less_taken_up": {"Zn(C2H5)2(g)": -5.1, "Zn(C2H5)(dmap)(g)": 3.3, "C2H4(g)": 2.1, "C2H6(g)": 2.1, "H2(g)": 0.31, "CH3N(CH3)CH2C(CH3)O(g)": 0.098}, "left_after_its_purge": {"Zn*": 18, "Zn(C2H5)*": 2.7, "Zn(dmap)*": 0.82, "H*": 0.37, "dmap*": 0.33}}]}, "simulated_window_up_to_400_°C": {"rev-vdW-DF2": "none", "r²SCAN+rVV10": "none", "optB88-vdW": "none", "RPBE": "none", "agreement": "No functional has one.", "rev-vdW-DF2, if every adsorbate crowds every other": "none"}}